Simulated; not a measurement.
{"formula": "AgCdVO4", "space_group": "Pnma", "property": "spin–orbit splittings at the band edges", "method": {"name": "r²SCAN with spin–orbit coupling", "program": "dft", "known_error": "In our tests on 11 semiconductors with no atom heavier than tellurium, r²SCAN's split-off energies were typically 5% under the measured ones (in Carrier and Wei, arXiv:cond-mat/0403409), while its gaps are usually too narrow, and its spin splittings have had only one test against measurement (Sakano et al., arXiv:1205.3005)."}, "notes": ["The bands, and so the gap, were made self-consistent with spin–orbit coupling, with no atom moved.", "The crystal has an inversion, which with time reversal keeps every level twofold, so no band's spins are split.", "Coordinates of k are in the reciprocal axes of the conventional cell.", "The remaining notes are on the crystal's structure and ground state.", "r²SCAN puts Cu's and Ag's filled d levels too high, so such a compound's gap is typically 0.8 to 1.5 eV too narrow, and can close."], "values": {"r²SCAN_gap_without_the_coupling_eV": 2.38, "r²SCAN_gap_with_the_coupling_eV": 2.34, "valence_top_at": "near k = (0, 0.5, 0.46)", "conduction_bottom_at": "Γ", "valence_spin_splitting_meV": 0, "valence_spin_splitting_coefficient_α_eV_Å": 0, "conduction_spin_splitting_meV": 0, "conduction_spin_splitting_coefficient_α_eV_Å": 0}, "structure": {"cell": {"a": 9.849, "b": 6.988, "c": 5.445}, "sites": [["Ag", "4c", 0.1496, 0.25, 0.4962], ["Cd", "4a", 0, 0, 0], ["V", "4c", 0.3217, 0.25, 0.0106], ["O", "4c", 0.1442, 0.25, 0.0556], ["O", "4c", 0.3744, 0.25, 0.706], ["O", "8d", 0.117, 0.5536, 0.6545]], "relaxed_in": "r²SCAN", "starting_structure": "a measured one from the Crystallography Open Database"}, "ground_state": {"method": "r²SCAN", "program": "dft", "energy_above_hull_meV_per_atom": 0, "magnetic_order": "none"}, "notes_on_the_results": {"notes": ["Without the coupling, neither edge is a threefold level that lies clear of the other bands, so no split-off energy is given."]}, "run_times": {"this_property": ["r²SCAN+SOC single point with band energies (28 atoms, 36 k-points, with a search for the band edges over many further k-points): 35 s on 16 vCPUs (AMD EPYC)."]}}